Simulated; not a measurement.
{"formula": "MnPtGeO6", "space_group": "P-31c", "property": "effective masses", "method": {"name": "r²SCAN+U without spin–orbit coupling or phonons, as the bare bands' conductivity masses, averaged over each edge's carriers at 300 K", "program": "The DFT code and BoltzTraP2 26.3.1", "known_error": "Our tests don't cover masses that fail their checks, or that are from a gap under 0.1 eV."}, "notes": ["Carrier masses, by BoltzTraP2 on the DFT code's bands in r²SCAN+U without spin–orbit coupling, whose gap is 0.06 eV. They are averaged over the carriers in all of a band edge's valleys at 300 K, with one relaxation time. Below, k is in the reciprocal axes of the conventional cell. The figures in these notes are only a guide, and aren't given as values.", "These masses can depend strongly on the U, and with the same U two codes differed by a quarter in one of our tests. Real carriers in such a crystal may hop as small polarons, which are left out.", "The remaining notes are on the crystal's structure and ground state.", "In our tests on oxides, the gap in r²SCAN with a U missed measured ones by 0.5 eV on average, and was about as often too wide as too narrow.", "r²SCAN+U can choose the wrong magnetic order, or give one to a crystal that really has none."], "caution": "Some of these results are doubtful; see the notes after them.", "structure": {"cell": {"a": 4.908, "c": 8.363}, "sites": [["Mn", "2b", 0, 0, 0], ["Pt", "2c", "1/3", "2/3", 0.25], ["Ge", "2d", "2/3", "1/3", 0.25], ["O", "12i", 0.0167, 0.3438, 0.6247]], "relaxed_in": "r²SCAN+U (U = 1.7 eV on Mn)", "starting_structure": "a calculated one from the Alexandria database"}, "values": {"electron_mass_mₑ": null, "hole_mass_mₑ": null}, "ground_state": {"method": "r²SCAN+U", "program": "dft", "energy_above_hull_meV_per_atom": 117, "magnetic_order": "ferromagnetic", "kind_of_order_is_decided_in_this_method": false}, "notes_on_the_results": {"notes": ["Electrons, whose edge lies at a point near k = (0.31, 0.28, 0.44): 1.15 mₑ in the ab plane and 0.81 along c, with a harmonic mean of 1.01. Their density-of-states mass, that of one band with both spins which would hold as many carriers as all their valleys do, is 2.57 mₑ. At the edge's own wavevector, the next band of its spin lies 0.29 eV higher. Among the states within 0.1 eV of the edge, that vertical distance falls to zero. The other spin's edge lies about 1.39 eV higher.", "Holes, whose edge lies at a point near k = (0.6, −0.3, 0.29): 3.08 mₑ in the ab plane and 2.13 along c, with a harmonic mean of 2.68. Their density-of-states mass, that of one band with both spins which would hold as many carriers as all their valleys do, is 4.85 mₑ. At the edge's own wavevector, the next band of its spin lies 0.03 eV lower. Among the states within 0.1 eV of the edge, that vertical distance falls to zero. The other spin's edge lies about 0.18 eV lower.", "With a gap under 0.1 eV the masses are unsure, since a slight error in the levels could close it, or change a light mass greatly.", "The remaining notes are on the crystal's structure and ground state.", "The magnetic order is undecided, since the lowest states are too close to rank with confidence.", "The gap depends on the order: in r²SCAN+U and on the same k-points, another state, with opposed spins and no net moment, has a gap of 0.38 eV."]}, "run_times": {"this_property": ["r²SCAN+U single point with band energies, 7 runs (18 atoms, 600 k-points, spin-polarised): from 17 s (bands at 2 k-points) to 52 s (bands at 320 k-points) on 16 vCPUs (AMD EPYC), summing to 3.1 min.", "BoltzTraP2, band interpolation and Boltzmann transport (18 atoms, 8 bands, 561 irreducible k-points): 45 s on 4 vCPUs (AMD EPYC).", "Together these used 53 vCPU-minutes."]}}